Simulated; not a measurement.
{"material": "monolayer SnS₂ on Cu(110)", "family": "contacts to monolayer semiconductors", "design": {"channel": "SnS2", "contact": "Cu", "face": "(110)"}, "system": "monolayer SnS₂ on Cu(110)", "channel": "SnS₂", "contact": "Cu", "contact_structure": "fcc", "contact_face": "(110)", "method": "One unstrained sheet on a slab of the contact, relaxed in r²SCAN+rVV10 by our DFT code, with 0.1 eV of Gaussian smearing, from a structure that the learned potential PET-MAD had chosen and relaxed. The free sheet's HSE06 band edges, with spin–orbit shifts from r²SCAN in VASP, are placed by the electrostatic potential at the sheet's innermost atoms. The values are the cells' weighted mean.", "check_against_measurements": {"summary": "Against published spectra of 18 monolayers on clean conductors (such as those of Bruix et al.), hole barriers were 0.20 eV off (root mean square, and 0.64 at worst), and the change from one channel to another 0.13 eV off, while three monolayer transistors' electron barriers (Xing et al. and Liu et al.) were 0.16 to 0.63 eV under the calculated ones. The change from one contact to another is much less sure: in those spectra it was 0.23 eV off, no better than predicting no change (0.20), and in devices, mostly of thicker flakes that were calculated as one sheet, it was 0.34 eV off against 0.42, a gain that rests on one laboratory's series, with only 5 of 14 large calculated changes measured at half their size or more. One more measured contact gave no result, as its relaxation didn't settle. A later comparison, with one spectrum each of MoSSe, WSSe, PtTe₂, phosphorene, arsenene and PbI₂ (such as that of Sakano et al.), was worse: their hole barriers were 0.38 eV off (0.73 for phosphorene), and a change of channel 0.41 eV, against 0.73 for predicting none. Beyond those, only the dichalcogenides of Mo and W, PtSe₂, InSe and GaSe were compared. The other properties, the metallic compounds and most of the other contacts weren't.", "properties": {"electron barrier": {"bar": "missed, with an error of 0.23 eV in a change of contact in spectra, against 0.20 for predicting no change, though it met the bar in devices and, over all the spectra, for a change of channel", "least_change_taken_as_resolved": "0.45 eV"}, "hole barrier": {"bar": "missed, with an error of 0.23 eV in a change of contact in spectra, against 0.20 for predicting no change, though it met the bar in devices and, over all the spectra, for a change of channel", "least_change_taken_as_resolved": "0.45 eV"}}, "failed": {"a barrier's change between two contacts, against spectra": "an error in a change of 0.23 eV, against a bar of 0.40 and 0.20 for predicting no change, though it beat that against devices"}}, "limits": "This is an ideal, clean and static contact to an undoped sheet, unlike a metal that is evaporated straight onto one. The free sheet's edges are moved rigidly, which leaves out the contact's screening of the gap and the mixing of their states. Barriers read from transistors can be far lower. Only pure Fe, Co and Ni have spin, and no charge density wave is looked for, though a contact's free top layer can relax into one. The sheet can shift one thin slab's work function by up to about 0.3 eV.", "caution": "Some of these results are doubtful; see the notes after them.", "definitions": "The electron barrier is the sheet's conduction edge less the Fermi level, and the hole barrier the Fermi level less its valence edge. The spacing is between the two facing planes of atoms. The work of separation parts the two without letting either relax.", "free_sheet": {"structure": "1T", "lattice_A": [3.655, 3.655], "ionisation_energy_eV": 7.399, "electron_affinity_eV": 4.935}, "values": {"electron_barrier_eV": 0.538, "hole_barrier_eV": 1.926, "work_function_of_slab_underside_eV": 4.482, "vacuum_level_change_on_adding_sheet_eV": 1.129, "rigid_work_of_separation_J_per_m2": 3.418, "spacing_between_outer_planes_A": 1.601}, "cells": [{"contact_thickness": "7 planes", "contact_strains": [0.0265, 0.0057], "area_A2": 46.28, "weight": 0.5, "values": {"electron_barrier_eV": 0.541, "hole_barrier_eV": 1.923, "work_function_of_slab_underside_eV": 4.495, "vacuum_level_change_on_adding_sheet_eV": 1.127, "rigid_work_of_separation_J_per_m2": 3.402, "spacing_between_outer_planes_A": 1.6}, "largest_force_eV_per_A": 0.014, "structure_from_learned_potential": {"cell_A": [[3.655, 0.0, 0.0], [-0.0, 12.662, 0.0], [0.0, 0.0, 27.077]], "symbols": ["Sn", "S", "S", "Sn", "S", "S", "Sn", "S", "S", "Sn", "S", "S", "Cu", "Cu", "Cu", "Cu", "Cu", "Cu", "Cu", "Cu", "Cu", "Cu", "Cu", "Cu", "Cu", "Cu", "Cu", "Cu", "Cu", "Cu", "Cu", "Cu", "Cu", "Cu", "Cu", "Cu", "Cu", "Cu", "Cu", "Cu", "Cu", "Cu", "Cu", "Cu", "Cu", "Cu", "Cu"], "positions_A": [[0.01, 0.598, 18.211], [-0.014, 2.522, 20.077], [1.828, 1.325, 15.333], [1.814, 3.316, 18.431], [1.82, 5.704, 19.324], [3.638, 4.346, 16.347], [-0.007, 6.503, 17.734], [0.0, 8.736, 19.06], [1.822, 7.731, 16.028], [1.83, 9.889, 17.713], [1.834, 11.829, 19.364], [3.657, 10.977, 16.243], [-0.0, -0.02, 14.473], [-0.002, 2.624, 14.589], [-0.001, 5.101, 14.29], [-0.004, 7.617, 14.453], [0.001, 10.11, 14.241], [1.828, 11.41, 13.096], [1.827, 1.275, 13.087], [1.826, 3.798, 13.126], [1.826, 6.347, 13.116], [1.827, 8.843, 13.106], [3.655, 10.13, 11.888], [3.655, 12.662, 11.888], [3.655, 2.532, 11.888], [3.655, 5.065, 11.888], [3.655, 7.597, 11.888], [1.828, 8.863, 10.622], [1.828, 11.396, 10.622], [1.828, 1.266, 10.622], [1.828, 3.799, 10.622], [1.828, 6.331, 10.622], [3.655, 7.597, 9.412], [3.655, 10.13, 9.412], [3.655, 0.0, 9.412], [3.655, 2.532, 9.412], [3.655, 5.065, 9.412], [1.828, 6.331, 8.099], [1.828, 8.863, 8.099], [1.828, 11.396, 8.099], [1.828, 1.266, 8.099], [1.828, 3.799, 8.099], [0.0, 5.065, 7.0], [0.0, 7.597, 7.0], [0.0, 10.13, 7.0], [0.0, 0.0, 7.0], [0.0, 2.532, 7.0]]}, "structure_after_dft": {"cell_A": [[3.655, 0.0, 0.0], [-0.0, 12.662, 0.0], [0.0, 0.0, 27.077]], "symbols": ["Sn", "S", "S", "Sn", "S", "S", "Sn", "S", "S", "Sn", "S", "S", "Cu", "Cu", "Cu", "Cu", "Cu", "Cu", "Cu", "Cu", "Cu", "Cu", "Cu", "Cu", "Cu", "Cu", "Cu", "Cu", "Cu", "Cu", "Cu", "Cu", "Cu", "Cu", "Cu", "Cu", "Cu", "Cu", "Cu", "Cu", "Cu", "Cu", "Cu", "Cu", "Cu", "Cu", "Cu"], "positions_A": [[-0.004, 0.622, 18.184], [-0.003, 2.592, 20.015], [1.826, 1.334, 15.321], [1.825, 3.352, 18.357], [1.825, 5.732, 19.288], [3.654, 4.374, 16.363], [-0.002, 6.559, 17.716], [-0.003, 8.778, 19.045], [1.825, 7.745, 16.042], [1.824, 9.916, 17.689], [1.824, 11.861, 19.345], [3.652, 10.994, 16.228], [-0.0, -0.028, 14.458], [-0.001, 2.603, 14.496], [-0.0, 5.076, 14.293], [-0.001, 7.604, 14.443], [-0.0, 10.104, 14.253], [1.827, 11.395, 13.103], [1.828, 1.258, 13.089], [1.828, 3.793, 13.114], [1.828, 6.336, 13.13], [1.827, 8.846, 13.113], [3.655, 10.13, 11.901], [3.655, 12.662, 11.901], [3.655, 2.532, 11.901], [3.655, 5.065, 11.901], [3.655, 7.597, 11.901], [1.828, 8.863, 10.628], [1.828, 11.396, 10.628], [1.828, 1.266, 10.628], [1.828, 3.799, 10.628], [1.828, 6.331, 10.628], [3.655, 7.597, 9.425], [3.655, 10.13, 9.425], [3.655, 0.0, 9.425], [3.655, 2.532, 9.425], [3.655, 5.065, 9.425], [1.828, 6.331, 8.107], [1.828, 8.863, 8.107], [1.828, 11.396, 8.107], [1.828, 1.266, 8.107], [1.828, 3.799, 8.107], [0.0, 5.065, 7.015], [0.0, 7.597, 7.015], [0.0, 10.13, 7.015], [0.0, 0.0, 7.015], [0.0, 2.532, 7.015]]}}, {"contact_thickness": "8 planes", "contact_strains": [0.0265, 0.0057], "area_A2": 46.28, "weight": 0.5, "values": {"electron_barrier_eV": 0.535, "hole_barrier_eV": 1.929, "work_function_of_slab_underside_eV": 4.469, "vacuum_level_change_on_adding_sheet_eV": 1.132, "rigid_work_of_separation_J_per_m2": 3.433, "spacing_between_outer_planes_A": 1.602}, "largest_force_eV_per_A": 0.014, "structure_from_learned_potential": {"cell_A": [[3.655, 0.0, 0.0], [-0.0, 12.662, 0.0], [0.0, 0.0, 28.327]], "symbols": ["Sn", "S", "S", "Sn", "S", "S", "Sn", "S", "S", "Sn", "S", "S", "Cu", "Cu", "Cu", "Cu", "Cu", "Cu", "Cu", "Cu", "Cu", "Cu", "Cu", "Cu", "Cu", "Cu", "Cu", "Cu", "Cu", "Cu", "Cu", "Cu", "Cu", "Cu", "Cu", "Cu", "Cu", "Cu", "Cu", "Cu", "Cu", "Cu", "Cu", "Cu", "Cu", "Cu", "Cu", "Cu", "Cu", "Cu", "Cu", "Cu"], "positions_A": [[3.652, 11.556, 18.976], [3.655, 13.791, 20.304], [5.48, 12.789, 17.267], [5.484, 14.946, 18.96], [5.486, 16.881, 20.619], [7.311, 16.037, 17.492], [3.662, 18.314, 19.468], [3.639, 20.241, 21.327], [5.486, 19.041, 16.58], [5.468, 21.032, 19.678], [5.478, 23.422, 20.568], [7.293, 22.061, 17.59], [-0.003, 0.014, 15.701], [0.0, 2.505, 15.49], [0.0, 5.035, 15.727], [0.001, 7.68, 15.836], [-0.001, 10.16, 15.535], [1.826, 11.411, 14.361], [1.827, 1.245, 14.351], [1.828, 3.812, 14.346], [1.827, 6.337, 14.334], [1.826, 8.859, 14.371], [3.655, 10.13, 13.135], [3.655, 12.662, 13.135], [3.655, 2.532, 13.135], [3.655, 5.065, 13.135], [3.655, 7.597, 13.135], [1.828, 8.863, 11.876], [1.828, 11.396, 11.876], [1.828, 1.266, 11.876], [1.828, 3.799, 11.876], [1.828, 6.331, 11.876], [3.655, 7.597, 10.636], [3.655, 10.13, 10.636], [3.655, 0.0, 10.636], [3.655, 2.532, 10.636], [3.655, 5.065, 10.636], [1.828, 6.331, 9.41], [1.828, 8.863, 9.41], [1.828, 11.396, 9.41], [1.828, 1.266, 9.41], [1.828, 3.799, 9.41], [0.0, 5.065, 8.104], [0.0, 7.597, 8.104], [0.0, 10.13, 8.104], [0.0, 0.0, 8.104], [0.0, 2.532, 8.104], [1.828, 3.799, 7.0], [1.828, 6.331, 7.0], [1.828, 8.863, 7.0], [1.828, 11.396, 7.0], [1.828, 1.266, 7.0]]}, "structure_after_dft": {"cell_A": [[3.655, 0.0, 0.0], [-0.0, 12.662, 0.0], [0.0, 0.0, 28.327]], "symbols": ["Sn", "S", "S", "Sn", "S", "S", "Sn", "S", "S", "Sn", "S", "S", "Cu", "Cu", "Cu", "Cu", "Cu", "Cu", "Cu", "Cu", "Cu", "Cu", "Cu", "Cu", "Cu", "Cu", "Cu", "Cu", "Cu", "Cu", "Cu", "Cu", "Cu", "Cu", "Cu", "Cu", "Cu", "Cu", "Cu", "Cu", "Cu", "Cu", "Cu", "Cu", "Cu", "Cu", "Cu", "Cu", "Cu", "Cu", "Cu", "Cu"], "positions_A": [[3.654, 11.633, 18.96], [3.652, 13.85, 20.298], [5.48, 12.793, 17.26], [5.479, 14.977, 18.933], [5.479, 16.936, 20.57], [7.307, 16.04, 17.47], [3.651, 18.346, 19.391], [3.652, 20.336, 21.218], [5.481, 19.059, 16.578], [5.48, 21.1, 19.572], [5.481, 23.458, 20.534], [7.308, 22.078, 17.612], [-0.001, 0.001, 15.675], [-0.0, 2.5, 15.492], [-0.0, 5.026, 15.693], [-0.001, 7.656, 15.737], [-0.0, 10.132, 15.542], [1.827, 11.392, 14.384], [1.827, 1.244, 14.365], [1.827, 3.797, 14.353], [1.828, 6.321, 14.342], [1.827, 8.853, 14.37], [3.655, 10.13, 13.144], [3.655, 12.662, 13.144], [3.655, 2.532, 13.144], [3.655, 5.065, 13.144], [3.655, 7.597, 13.144], [1.828, 8.863, 11.887], [1.828, 11.396, 11.887], [1.828, 1.266, 11.887], [1.828, 3.799, 11.887], [1.828, 6.331, 11.887], [3.655, 7.597, 10.65], [3.655, 10.13, 10.65], [3.655, 0.0, 10.65], [3.655, 2.532, 10.65], [3.655, 5.065, 10.65], [1.828, 6.331, 9.425], [1.828, 8.863, 9.425], [1.828, 11.396, 9.425], [1.828, 1.266, 9.425], [1.828, 3.799, 9.425], [0.0, 5.065, 8.123], [0.0, 7.597, 8.123], [0.0, 10.13, 8.123], [0.0, 0.0, 8.123], [0.0, 2.532, 8.123], [1.828, 3.799, 7.021], [1.828, 6.331, 7.021], [1.828, 8.863, 7.021], [1.828, 11.396, 7.021], [1.828, 1.266, 7.021]]}}], "notes_on_the_results": {"notes": ["in the first cell, the atoms of the sheet's lowest plane lie from 0.93 to 1.97 Å over the contact's top plane, and the barriers are means over places that differ by up to 0.33 eV", "in the second cell, the atoms of the sheet's lowest plane lie from 0.95 to 1.98 Å over the contact's top plane, and the barriers are means over places that differ by up to 0.30 eV", "a bond in the sheet has changed by over 10%, so the barriers only say where the free sheet's edges would lie"]}, "run_times": ["starting structure from the learned potential PET-MAD, 2 runs (47 to 52 atoms): 41 to 50 s each on 16 vCPUs (Intel Xeon).", "r²SCAN+rVV10 relaxation in our DFT code, 2 runs (47 to 52 atoms): 247 to 871 s each on 16 vCPUs (AMD EPYC, Intel Xeon).", "r²SCAN+rVV10 single point in our DFT code, 2 runs (47 to 52 atoms): 125 to 404 s each on 16 vCPUs (AMD EPYC, Intel Xeon).", "r²SCAN+rVV10 single points on the whole and its two parts in our DFT code, 2 runs (47 to 52 atoms): 194 to 674 s each on 16 vCPUs (AMD EPYC, Intel Xeon)."]}